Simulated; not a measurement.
{"formula": "Ca6Bi2ON", "space_group": "Fm-3m", "property": "optical response and colour of a metal", "method": {"name": "r²SCAN", "program": "dft", "known_error": "In our tests on 21 metals, its reflectance near 633 nm missed the measured one by 4 percentage points in the median, but by 19 to 28 in copper, TiN and AuAl₂, and in an earlier test by 38 in VN."}, "notes": ["The spectrum is that of independent particles, without local fields or spin–orbit coupling. The free electrons' damping isn't calculated, but taken as 0.1 eV. The transitions between bands are smeared by 0.1 eV, and their lifetimes, which would smooth peaks and dips, are left out.", "A reflectance is a flat surface's at normal incidence, and the colour is that of its mirror reflection in daylight. They and ε are means over polarisations. The film is free-standing and has that mean ε, and the sunlight is AM1.5G. The sphere is far smaller than the wavelength, and a value for a range is a mean over photon energy. The dip is the lowest clear local minimum from 390 to 750 nm, and its place is only rough.", "The lowest plasmon is taken as the first energy at which ε₁ rises through zero with an ε₂ under 2, or under 5 if that zero is sharp. The strongest peak of energy loss can lie far higher."], "structure": {"cell": {"a": 9.723}, "sites": [["Ca", "24e", 0.2525, 0, 0], ["Bi", "8c", 0.25, 0.25, 0.25], ["O", "4a", 0, 0, 0], ["N", "4b", 0.5, 0.5, 0.5]], "relaxed_in": "r²SCAN", "starting_structure": "a calculated one from the Alexandria database"}, "values": {"unscreened_plasma_energy_of_free_electrons_eV": 2.78, "lowest_plasmon_eV": 6.94, "interband_onset_eV": null, "reflectance_percent": {"450 nm": 32, "550 nm": 23, "633 nm": 16, "650 nm": 14}, "permittivity_at_633_nm": {"ε1": 5.2, "ε2": 0.68}, "dip_in_reflectance": {"wavelength_nm": 710, "reflectance_percent": 11}, "interband_ε2": {"0.5 eV": 22, "0.75 eV": 7.3, "1 eV": 2.7, "1.25 eV": 3.5, "1.5 eV": 3.2, "2 eV": 0.52, "3 eV": 8.5, "5 eV": 7.9}, "colour_CIELAB": {"L*": 55, "a*": -3, "b*": -14, "C*": 15}, "sunlight_absorbed_by_an_opaque_piece_percent": 71, "daylight_through_a_10_nm_film_percent": 77, "absorption_of_a_small_sphere_in_water_um2_per_um3": {"400 to 700 nm": 4.5, "700 to 1350 nm": 14}, "mean_interband_ε2_from_800_to_2500_nm": 6.3}, "ground_state": {"method": "r²SCAN", "program": "dft", "energy_above_hull_meV_per_atom": 47, "magnetic_order": "none"}, "notes_on_the_results": {"notes": ["The mean ε₁ first rises through zero at 1.12 eV, but with an ε₂ of 3.5 that is too damped to count as a plasmon. With such a loss a zero counts only if its width is under a fifth of its energy, and this one's width is 0.41 eV. The lowest zero that is sharp, or has little loss, is the plasmon at 6.94 eV.", "Up to 8 eV, the mean ε₂ of the transitions between bands has local peaks of 23 at 0.5 eV, 17 at 4.4 eV and 4.1 at 7.3 eV. It is already over 1 at 0.3 eV, the lowest energy that is looked at, so no onset is given. But it falls under 1 higher up. Counting only energies below 5 eV, it stays there longest from 1.84 eV, and that stretch ends at 2.21 eV. A clear window, in which it stays under 1 just above the plasmon, is looked for only where the plasmon lies under 5 eV.", "Between 0.5 and 5 eV, a small sphere of it in water absorbs with its most prominent peak at 0.99 eV, where its cross-section for each volume is 29 μm² per μm³ and ε is −2.9 + 3.6i. By 5 eV that cross-section has risen further, to 63. The sphere's plasmon needs ε₁ near −3.5 and a small ε₂."]}, "run_times": {"this_property": ["r²SCAN single point with independent-particle optics (10 atoms, 7×7×7 k-mesh, 148 bands, k·p interpolation between the k-points): 43 s on 4 vCPUs (AMD EPYC)."]}}